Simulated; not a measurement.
{"formula": "MgZrAgSn", "space_group": "Pmmm", "property": "Mössbauer parameters", "of": {"nucleus": "119Sn"}, "method": {"name": "r²SCAN", "program": "dft", "known_error": "In our tests its isomer shifts missed 27 measured ones by 0.12 mm/s on average, and its splittings were typically a quarter off, and too large for tin(II)."}, "notes": ["The parameters are for atoms at rest. Velocities are for the γ ray of 23.87 keV. The splitting has the sign of eQVzz, for the excited level's tabulated quadrupole moment Q of −132 mb (Stone, IAEA, INDC(NDS)-0833, 2021).", "The isomer shift is against CaSnO₃ or SnO₂, from the density at the nucleus by a straight line that is fitted to the measured shifts of 27 sites. How well it ranks similar crystals hasn't been tested.", "Spin–orbit coupling is left out, which can move the gradients at and beside Sn. In our tests it moved some heavy elements' by next to nothing, and Bi's in Bi₂Se₃ by over half."], "values": {"sites": {"Sn": {"isomer_shift_mm_per_s": 1.8, "quadrupole_splitting_mm_per_s": -1.85, "Vzz_1e21_V_per_m2": 22.2, "asymmetry": 0.16, "Vzz_axis": "along c"}}}, "structure": {"cell": {"a": 4.152, "b": 4.238, "c": 4.649}, "sites": [["Mg", "1a", 0, 0, 0], ["Zr", "1g", 0, 0.5, 0.5], ["Ag", "1f", 0.5, 0.5, 0], ["Sn", "1d", 0.5, 0, 0.5]], "relaxed_in": "r²SCAN", "starting_structure": "a calculated one from the Alexandria database"}, "ground_state": {"method": "r²SCAN", "program": "dft", "energy_above_hull_meV_per_atom": 88, "magnetic_order": "none"}, "notes_on_the_results": {"notes": ["By Löwdin's projections, Sn's valence shell holds 1.48 s and 3.41 p electrons, of which the p orbital along the axis of Vzz holds 1.08 electrons, and the two across it 1.17 each on average. These counts move charge from anions to cations, so they compare only between sites with like neighbours, and to about 0.03 electron. In our tests an imbalance of under 0.2 electron followed the gradient poorly. In a few test crystals an s electron was worth about +3.6 mm/s of shift, and a p electron −0.4."]}, "run_times": {"this_property": ["r²SCAN single point with electric field gradients, 2 runs (4 atoms): 22 s (4,732 k-points) and 27 s (12,274 k-points) on 16 vCPUs (Intel Xeon).", "r²SCAN single point (4 atoms, 2,420 k-points): 28 s on 4 vCPUs (AMD EPYC).", "Together these used 15 vCPU-minutes."]}}